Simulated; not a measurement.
{"formula": "Ti2PdZn3", "space_group": "Fmmm", "property": "plasma frequency and Fermi velocity", "method": {"name": "r²SCAN", "program": "The DFT code and BoltzTraP2 26.3.1", "known_error": "In our tests on 28 metals, its plasma frequencies missed the measured ones by 13% in the median and were mostly too high, most of all in the magnets Fe and FeSn, at 1.7 and 2.6 times the measured."}, "notes": ["BoltzTraP2 interpolated the bands from 6806 irreducible k-points. The sums over the Fermi surface are at 300 K, without spin–orbit coupling. The plasma frequency is Drude's, unscreened. All electrons are taken to have one mean free path λ, which isn't calculated. Correlations that make electrons heavier are left out.", "These are the figures of the magnetic order that is given, and can change much with that order."], "caution": "The crystal's structure or ground state is in some doubt; see the notes after the results.", "values": {"plasma_frequency_eV": 2.3, "rms_fermi_velocity_1e5_m_per_s": 2.02, "resistivity_times_mean_free_path_1e-16_ohm_m2": 21.5, "lowest_plasma_frequency_eV": 1.82, "highest_plasma_frequency_eV": 2.95, "resistivity_times_mean_free_path_along_best_axis_1e-16_ohm_m2": 14.0, "resistivity_times_mean_free_path_along_worst_axis_1e-16_ohm_m2": 30.5}, "structure": {"cell": {"a": 5.448, "b": 8.699, "c": 15.03}, "sites": [["Ti", "8f", 0.25, 0.25, 0.25], ["Ti", "8g", 0.2405, 0, 0], ["Pd", "8i", 0, 0, 0.1673], ["Zn", "8i", 0, 0, 0.3365], ["Zn", "16m", 0, 0.2463, 0.418]], "relaxed_in": "r²SCAN", "starting_structure": "a calculated one from the Alexandria database"}, "ground_state": {"method": "r²SCAN", "program": "dft", "energy_above_hull_meV_per_atom": 54, "magnetic_order": "antiferromagnetic"}, "notes_on_the_results": {"notes": ["The plasma frequency is 2.95 eV along a, 1.94 along b and 1.82 along c, with a root mean square of 2.30. On their own k-mesh, these sums have 0.73 states per eV and atom at the Fermi level.", "The resistivity times λ is 14.0 × 10⁻¹⁶ Ω m² along a, 28.3 along b and 30.5 along c, with a harmonic mean of 21.5.", "The remaining notes are on the crystal's structure and ground state.", "Only some starts reach its moments, and DFT often gives such a metal moments that the real one lacks, so this one's may not be real.", "In its magnetic order, a distortion shifts atoms by up to 0.03 Å, which is averaged out in the structure that is given."]}, "run_times": {"this_property": ["r²SCAN single point with band energies, 29 runs (24 atoms, 240 k-points, spin-polarised): from 80 s (bands at 122 k-points) to 4.1 min (bands at 453 k-points) on 16 vCPUs (AMD EPYC), summing to 90 min.", "BoltzTraP2, band interpolation and Boltzmann transport, 4 runs (24 atoms, 22 bands): from 3 s (122 irreducible k-points) to 26 s (2,438 irreducible k-points) on 4 vCPUs (Intel Xeon), summing to 39 s.", "BoltzTraP2, band interpolation and Boltzmann transport (24 atoms, 22 bands, 6,806 irreducible k-points): 90 s on 32 vCPUs (AMD EPYC).", "Together these used 25 vCPU-hours."]}}